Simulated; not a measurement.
{"formula": "RuPdAl2", "space_group": "Fm-3m", "property": "Mössbauer parameters", "of": {"nucleus": "99Ru"}, "method": {"name": "r²SCAN", "program": "dft", "known_error": "In our tests its isomer shifts missed 11 measured ones by 0.06 mm/s on average, of a range of 1.9."}, "notes": ["The parameters are for atoms at rest. Velocities are for the γ ray of 89.4 keV.", "The isomer shift is against Ru metal, from the density at the nucleus by a straight line that is fitted to the measured shifts of 11 sites. Four of those are complex ions, which we calculated in salts of our own choice."], "values": {"sites": {"Ru": {"isomer_shift_mm_per_s": -0.5, "quadrupole_coupling_mm_per_s": 0}}}, "structure": {"cell": {"a": 6.005}, "sites": [["Ru", "4a", 0, 0, 0], ["Pd", "4b", 0.5, 0.5, 0.5], ["Al", "8c", 0.25, 0.25, 0.25]], "relaxed_in": "r²SCAN", "starting_structure": "a calculated one from the Alexandria database"}, "ground_state": {"method": "r²SCAN", "program": "dft", "energy_above_hull_meV_per_atom": 56, "magnetic_order": "none"}, "notes_on_the_results": {"notes": ["By Löwdin's projections, Ru's d orbitals hold 7.76 electrons. These counts move charge from anions to cations, so they compare only between sites with like neighbours, and to about 0.03 electron.", "The remaining notes are on the crystal's structure and ground state.", "The crystal lies 56 meV per atom above another structure of this formula, one from Alexandria in space group P4/mmm."]}, "run_times": {"this_property": ["r²SCAN single point with electric field gradients, 2 runs (4 atoms): 6 s (19×19×19 k-mesh) and 10 s (26×26×26 k-mesh) on 4 vCPUs (AMD EPYC).", "r²SCAN single point (4 atoms, 16×16×16 k-mesh): 7 s on 4 vCPUs (AMD EPYC).", "Together these used 92 vCPU-seconds."]}}